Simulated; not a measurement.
{"series": "Capture at the (0/-1) level of Ga_Si in 4H-SiC, alone and with a neighbouring defect", "what_changes": "the neighbour", "about": "These values are gathered from the members' own records, and the series may have further members that aren't given here. A pair of members is compared in the methods that have both. The methods disagree on it if two put it in opposite orders, each by more than any stated margin, and it's otherwise too close to tell if one is within that margin. Signs are counted likewise. A percentage is null where the mean size is within the margin. Agreement between methods doesn't show that they're right.", "quantities": [{"quantity": "the level above the valence band, in eV", "methods_and_checks": ["DFT, in supercells of 120 to 224 sites, with the screened hybrid HSE06, r²SCAN with 1/ε∞ of exact exchange (DD-r²SCAN), the middle-range hybrid HISS and plain r²SCAN. Each has its own band edges and its own curves, along the line between the two charges' minima. A small v is a vacancy. HSE06's levels passed their lab check, missing 55 measured ones, mostly in Si, Ge and GaN, by 0.13 eV on average (10% of the gap), while HISS's and r²SCAN's failed it. HSE06's differences within a host missed by 0.14 eV, nearly their own mean size, its only three in oxides were about 0.4 eV too shallow, and no gate oxide or silicon nitride was checked."], "members": [{"member": "Ga_Si", "note": "It lies on the hexagonal site of Si.", "DD-r²SCAN": 0.35}, {"member": "Ga_Si–v_C", "note": "It lies on the hexagonal site of Si and the quasi-cubic site of C. Its own record has further notes.", "HSE06": 2.45, "DD-r²SCAN": 2.67, "HISS": 2.85, "r²SCAN": 2.1}, {"member": "Ga_Si–v_Si", "note": "It lies on the hexagonal site of Si and the hexagonal site of Si. Its own record has further notes. The search for starts, in HSE06 or r²SCAN, met a state well under its own lowest Ga_Si–v_Si(0), at this charge or another, in which the host had rearranged further or another defect had formed. That state wasn't taken as a start. The search for starts, in HSE06 or r²SCAN, met a state well under its own lowest Ga_Si–v_Si(-1), at this charge or another, in which the host had rearranged further or another defect had formed. That state wasn't taken as a start.", "HSE06": 0.74, "DD-r²SCAN": 0.76, "HISS": 0.84}, {"member": "Be_Si–Ga_Si", "note": "It lies on the hexagonal site of Si and the hexagonal site of Si. Its own record has further notes.", "HSE06": 0.27, "HISS": 0.43}, {"member": "B_C–Ga_Si", "note": "It lies on the hexagonal site of Si and the quasi-cubic site of C.", "HSE06": 1.03, "DD-r²SCAN": 1.07, "HISS": 1.27, "r²SCAN": 0.65}, {"member": "B_Si–Ga_Si", "note": "It lies on the hexagonal site of Si and the hexagonal site of Si.", "HSE06": 0.46, "DD-r²SCAN": 0.55, "HISS": 0.65, "r²SCAN": 0.24}, {"member": "C_Si–Ga_Si", "note": "It lies on the hexagonal site of Si and the quasi-cubic site of Si.", "HSE06": 0.46, "DD-r²SCAN": 0.62, "HISS": 0.7, "r²SCAN": 0.23}, {"member": "Ga_Si–C_i", "note": "It lies on the quasi-cubic site of Si.", "HSE06": 2.04, "DD-r²SCAN": 2.22, "HISS": 2.38, "r²SCAN": 1.68}, {"member": "Ga_Si–O_C", "note": "It lies on the hexagonal site of Si and the quasi-cubic site of C.", "HSE06": 2.94, "DD-r²SCAN": 3.14, "HISS": 3.35, "r²SCAN": 2.58}, {"member": "Ga_Si–F_i", "note": "It lies on the hexagonal site of Si. -1 is never the stable charge. Its own record has further notes.", "HSE06": 1.9, "DD-r²SCAN": 1.85, "HISS": 2.22, "r²SCAN": 1.28}, {"member": "Ga_Si–Mg_Si", "note": "It lies on the hexagonal site of Si and the quasi-cubic site of Si. Its own record has further notes.", "HSE06": 0.65, "DD-r²SCAN": 0.78, "HISS": 0.85, "r²SCAN": 0.38}, {"member": "Ga_Si–Si_C", "note": "It lies on the hexagonal site of Si and the quasi-cubic site of C. Its own record has further notes.", "DD-r²SCAN": 1.55, "HISS": 1.67, "r²SCAN": 1.08}, {"member": "Cl_C–Ga_Si", "note": "It lies on the hexagonal site of C and the hexagonal site of Si. Its own record has further notes.", "HSE06": 3.0, "DD-r²SCAN": 3.07, "HISS": 3.35, "r²SCAN": 2.52}, {"member": "Ga_Si–Sc_Si", "note": "It lies on the hexagonal site of Si and the quasi-cubic site of Si. Its own record has further notes.", "HSE06": 0.34, "DD-r²SCAN": 0.49, "HISS": 0.56, "r²SCAN": 0.13}, {"member": "Ga_Si–Ti_Si", "note": "It lies on the hexagonal site of Si and the quasi-cubic site of Si."}, {"member": "Ga_Si–V_Si", "note": "It lies on the hexagonal site of Si and the quasi-cubic site of Si.", "HSE06": 1.55, "DD-r²SCAN": 1.68, "HISS": 1.51, "r²SCAN": 1.45}, {"member": "Ga_Si–Ga_Si", "note": "It lies on the hexagonal site of Si and the hexagonal site of Si. Its own record has further notes.", "HSE06": 0.24, "DD-r²SCAN": 0.33, "r²SCAN": 0.19}, {"member": "Ga_Si–Ge_Si", "note": "It lies on the hexagonal site of Si and the hexagonal site of Si. Its own record has further notes.", "DD-r²SCAN": 0.35, "HISS": 0.36}]}, {"quantity": "the mean of the two charges' relaxation energies, in eV", "methods_and_checks": ["DFT, in supercells of 120 to 224 sites, with the screened hybrid HSE06, r²SCAN with 1/ε∞ of exact exchange (DD-r²SCAN), the middle-range hybrid HISS and plain r²SCAN. Each has its own band edges and its own curves, along the line between the two charges' minima. A small v is a vacancy. These missed their lab check: 20 in HSE06, mostly in GaN, were too large by 0.17 eV on average (53% of their mean), as an offset and not a factor, though changes within a host were good to 28%."], "members": [{"member": "Ga_Si", "note": "It lies on the hexagonal site of Si. HSE06's, DD-r²SCAN's and HISS's rest on an extended curve.", "HSE06": 0.24, "DD-r²SCAN": 0.27, "HISS": 0.46}, {"member": "Ga_Si–v_C", "note": "It lies on the hexagonal site of Si and the quasi-cubic site of C. Its own record has further notes.", "HSE06": 0.61, "DD-r²SCAN": 0.64, "HISS": 0.69, "r²SCAN": 0.58}, {"member": "Ga_Si–v_Si", "note": "It lies on the hexagonal site of Si and the hexagonal site of Si. Its own record has further notes.", "HISS": 0.38}, {"member": "Be_Si–Ga_Si", "note": "It lies on the hexagonal site of Si and the hexagonal site of Si. Its own record has further notes. HSE06's, DD-r²SCAN's, HISS's and r²SCAN's rest on an extended curve. In HSE06, DD-r²SCAN and HISS Be_Si–Ga_Si(-1) changes its electronic state on the way to the conduction band, probably as its remaining hole hops to the carrier's atom.", "HISS": 0.71, "r²SCAN": 0.14}, {"member": "B_C–Ga_Si", "note": "It lies on the hexagonal site of Si and the quasi-cubic site of C.", "HISS": 0.59, "r²SCAN": 0.35}, {"member": "B_Si–Ga_Si", "note": "It lies on the hexagonal site of Si and the hexagonal site of Si. HISS's rests on an extended curve.", "DD-r²SCAN": 0.34, "HISS": 0.53, "r²SCAN": 0.2}, {"member": "C_Si–Ga_Si", "note": "It lies on the hexagonal site of Si and the quasi-cubic site of Si.", "DD-r²SCAN": 0.43, "HISS": 0.58, "r²SCAN": 0.2}, {"member": "Ga_Si–C_i", "note": "It lies on the quasi-cubic site of Si.", "HSE06": 0.54, "DD-r²SCAN": 0.55, "HISS": 0.61, "r²SCAN": 0.49}, {"member": "Ga_Si–O_C", "note": "It lies on the hexagonal site of Si and the quasi-cubic site of C. In r²SCAN the relaxation energy of Ga_Si–O_C(-1) is from a calculated point that the curves leave out, where the carrier has partly spread.", "HSE06": 0.64, "DD-r²SCAN": 0.69, "HISS": 0.79, "r²SCAN": 0.56}, {"member": "Ga_Si–F_i", "note": "It lies on the hexagonal site of Si. -1 is never the stable charge. Its own record has further notes. HSE06's, DD-r²SCAN's, HISS's and r²SCAN's rest on an extended curve."}, {"member": "Ga_Si–Mg_Si", "note": "It lies on the hexagonal site of Si and the quasi-cubic site of Si. Its own record has further notes.", "HISS": 0.4}, {"member": "Ga_Si–Si_C", "note": "It lies on the hexagonal site of Si and the quasi-cubic site of C. Its own record has further notes.", "HSE06": 0.36, "HISS": 0.41, "r²SCAN": 0.33}, {"member": "Cl_C–Ga_Si", "note": "It lies on the hexagonal site of C and the hexagonal site of Si. Its own record has further notes.", "HSE06": 0.53, "DD-r²SCAN": 0.63, "HISS": 0.67, "r²SCAN": 0.5}, {"member": "Ga_Si–Sc_Si", "note": "It lies on the hexagonal site of Si and the quasi-cubic site of Si. Its own record has further notes. HSE06's and DD-r²SCAN's rest on an extended curve. In HSE06, DD-r²SCAN and HISS Ga_Si–Sc_Si(-1) changes its electronic state on the way to the conduction band, probably as its remaining hole hops to the carrier's atom.", "HSE06": 0.35, "HISS": 0.48}, {"member": "Ga_Si–Ti_Si", "note": "It lies on the hexagonal site of Si and the quasi-cubic site of Si. HSE06's, DD-r²SCAN's and HISS's rest on an extended curve.", "HSE06": 0.23, "DD-r²SCAN": 0.26, "HISS": 0.46}, {"member": "Ga_Si–V_Si", "note": "It lies on the hexagonal site of Si and the quasi-cubic site of Si.", "HSE06": 0.36, "DD-r²SCAN": 0.36, "HISS": 0.4}, {"member": "Ga_Si–Ga_Si", "note": "It lies on the hexagonal site of Si and the hexagonal site of Si. Its own record has further notes.", "HISS": 0.19}, {"member": "Ga_Si–Ge_Si", "note": "It lies on the hexagonal site of Si and the hexagonal site of Si. Its own record has further notes.", "HSE06": 0.2, "DD-r²SCAN": 0.23, "HISS": 0.4}]}, {"quantity": "the classical barrier to capturing an electron, in eV, where the level is in the gap and the curves give one under 2.5", "methods_and_checks": ["DFT, in supercells of 120 to 224 sites, with the screened hybrid HSE06, r²SCAN with 1/ε∞ of exact exchange (DD-r²SCAN), the middle-range hybrid HISS and plain r²SCAN. Each has its own band edges and its own curves, along the line between the two charges' minima. A small v is a vacancy. These missed their lab check: half of 16 in HSE06 were 0.12 to 2.3 eV where the measured activation energy is under 0.09, so a high one doesn't show that the real capture is slow."], "members": [{"member": "Ga_Si", "note": "It lies on the hexagonal site of Si. HSE06's is over 2.5."}, {"member": "Ga_Si–v_C", "note": "It lies on the hexagonal site of Si and the quasi-cubic site of C. Its own record has further notes.", "HSE06": 0.01, "DD-r²SCAN": 0.03, "HISS": 0.02, "r²SCAN": 0.0}, {"member": "Ga_Si–v_Si", "note": "It lies on the hexagonal site of Si and the hexagonal site of Si. Its own record has further notes. HSE06's is over 2.5."}, {"member": "Be_Si–Ga_Si", "note": "It lies on the hexagonal site of Si and the hexagonal site of Si. Its own record has further notes. HSE06's is over 0.5. In HSE06 Be_Si–Ga_Si(-1) changes its electronic state on the way to the conduction band, probably as its remaining hole hops to the carrier's atom."}, {"member": "B_C–Ga_Si", "note": "It lies on the hexagonal site of Si and the quasi-cubic site of C."}, {"member": "B_Si–Ga_Si", "note": "It lies on the hexagonal site of Si and the hexagonal site of Si. HSE06's is over 2.5."}, {"member": "C_Si–Ga_Si", "note": "It lies on the hexagonal site of Si and the quasi-cubic site of Si. r²SCAN's rests on an extended curve."}, {"member": "Ga_Si–C_i", "note": "It lies on the quasi-cubic site of Si."}, {"member": "Ga_Si–O_C", "note": "It lies on the hexagonal site of Si and the quasi-cubic site of C.", "HSE06": 0.03, "DD-r²SCAN": 0.0, "HISS": 0.02, "r²SCAN": 0.09}, {"member": "Ga_Si–F_i", "note": "It lies on the hexagonal site of Si. -1 is never the stable charge. Its own record has further notes. HSE06's, DD-r²SCAN's and r²SCAN's rest on an extended curve."}, {"member": "Ga_Si–Mg_Si", "note": "It lies on the hexagonal site of Si and the quasi-cubic site of Si. Its own record has further notes. HSE06's is over 2.5."}, {"member": "Ga_Si–Si_C", "note": "It lies on the hexagonal site of Si and the quasi-cubic site of C. Its own record has further notes."}, {"member": "Cl_C–Ga_Si", "note": "It lies on the hexagonal site of C and the hexagonal site of Si. Its own record has further notes. DD-r²SCAN's rests on an extended curve.", "HSE06": 0.08, "DD-r²SCAN": 0.02, "HISS": 0.05}, {"member": "Ga_Si–Sc_Si", "note": "It lies on the hexagonal site of Si and the quasi-cubic site of Si. Its own record has further notes. HSE06's is over 2.5. In HSE06 Ga_Si–Sc_Si(-1) changes its electronic state on the way to the conduction band, probably as its remaining hole hops to the carrier's atom."}, {"member": "Ga_Si–Ti_Si", "note": "It lies on the hexagonal site of Si and the quasi-cubic site of Si. HSE06's is over 2.5."}, {"member": "Ga_Si–V_Si", "note": "It lies on the hexagonal site of Si and the quasi-cubic site of Si."}, {"member": "Ga_Si–Ga_Si", "note": "It lies on the hexagonal site of Si and the hexagonal site of Si. Its own record has further notes. HSE06's is over 2.5."}, {"member": "Ga_Si–Ge_Si", "note": "It lies on the hexagonal site of Si and the hexagonal site of Si. Its own record has further notes. HSE06's is over 2.5."}]}, {"quantity": "the classical barrier to capturing a hole, in eV, where the level is in the gap and the curves give one under 2.5", "methods_and_checks": ["DFT, in supercells of 120 to 224 sites, with the screened hybrid HSE06, r²SCAN with 1/ε∞ of exact exchange (DD-r²SCAN), the middle-range hybrid HISS and plain r²SCAN. Each has its own band edges and its own curves, along the line between the two charges' minima. A small v is a vacancy. These missed their lab check: half of 16 in HSE06 were 0.12 to 2.3 eV where the measured activation energy is under 0.09, so a high one doesn't show that the real capture is slow."], "members": [{"member": "Ga_Si", "note": "It lies on the hexagonal site of Si. HSE06's, DD-r²SCAN's and HISS's rest on an extended curve.", "HSE06": 0.0, "DD-r²SCAN": 0.03, "HISS": 0.0}, {"member": "Ga_Si–v_C", "note": "It lies on the hexagonal site of Si and the quasi-cubic site of C. Its own record has further notes. r²SCAN's rests on an extended curve."}, {"member": "Ga_Si–v_Si", "note": "It lies on the hexagonal site of Si and the hexagonal site of Si. Its own record has further notes.", "r²SCAN": 0.09}, {"member": "Be_Si–Ga_Si", "note": "It lies on the hexagonal site of Si and the hexagonal site of Si. Its own record has further notes. HSE06's, DD-r²SCAN's, HISS's and r²SCAN's rest on an extended curve.", "HSE06": 0.0, "DD-r²SCAN": 0.0, "HISS": 0.01, "r²SCAN": 0.0}, {"member": "B_C–Ga_Si", "note": "It lies on the hexagonal site of Si and the quasi-cubic site of C."}, {"member": "B_Si–Ga_Si", "note": "It lies on the hexagonal site of Si and the hexagonal site of Si. HSE06's, DD-r²SCAN's, HISS's and r²SCAN's rest on an extended curve.", "HSE06": 0.02, "DD-r²SCAN": 0.07, "HISS": 0.0, "r²SCAN": 0.01}, {"member": "C_Si–Ga_Si", "note": "It lies on the hexagonal site of Si and the quasi-cubic site of Si. HSE06's, DD-r²SCAN's, HISS's and r²SCAN's rest on an extended curve.", "HSE06": 0.03, "HISS": 0.04, "r²SCAN": 0.02}, {"member": "Ga_Si–C_i", "note": "It lies on the quasi-cubic site of Si. r²SCAN's rests on an extended curve."}, {"member": "Ga_Si–O_C", "note": "It lies on the hexagonal site of Si and the quasi-cubic site of C. HSE06's, DD-r²SCAN's, HISS's and r²SCAN's rest on an extended curve."}, {"member": "Ga_Si–F_i", "note": "It lies on the hexagonal site of Si. -1 is never the stable charge. Its own record has further notes.", "HSE06": 0.02, "DD-r²SCAN": 0.04, "HISS": 0.03, "r²SCAN": 0.01}, {"member": "Ga_Si–Mg_Si", "note": "It lies on the hexagonal site of Si and the quasi-cubic site of Si. Its own record has further notes. r²SCAN's rests on an extended curve.", "r²SCAN": 0.05}, {"member": "Ga_Si–Si_C", "note": "It lies on the hexagonal site of Si and the quasi-cubic site of C. Its own record has further notes. DD-r²SCAN's, HISS's and r²SCAN's rest on an extended curve."}, {"member": "Cl_C–Ga_Si", "note": "It lies on the hexagonal site of C and the hexagonal site of Si. Its own record has further notes. HSE06's is over 2.5."}, {"member": "Ga_Si–Sc_Si", "note": "It lies on the hexagonal site of Si and the quasi-cubic site of Si. Its own record has further notes. HSE06's, DD-r²SCAN's, HISS's and r²SCAN's rest on an extended curve.", "HSE06": 0.0, "DD-r²SCAN": 0.02, "HISS": 0.01, "r²SCAN": 0.0}, {"member": "Ga_Si–Ti_Si", "note": "It lies on the hexagonal site of Si and the quasi-cubic site of Si. HSE06's, DD-r²SCAN's and HISS's rest on an extended curve.", "HSE06": 0.0, "DD-r²SCAN": 0.02, "HISS": 0.0}, {"member": "Ga_Si–V_Si", "note": "It lies on the hexagonal site of Si and the quasi-cubic site of Si."}, {"member": "Ga_Si–Ga_Si", "note": "It lies on the hexagonal site of Si and the hexagonal site of Si. Its own record has further notes.", "HSE06": 0.02, "DD-r²SCAN": 0.07, "HISS": 0.0, "r²SCAN": 0.01}, {"member": "Ga_Si–Ge_Si", "note": "It lies on the hexagonal site of Si and the hexagonal site of Si. Its own record has further notes. HSE06's, DD-r²SCAN's and HISS's rest on an extended curve.", "HSE06": 0.0, "DD-r²SCAN": 0.05, "HISS": 0.0}]}]}